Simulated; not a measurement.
{"formula": "FrIrO3", "space_group": "P6_3/mmc", "property": "optical response and colour of a metal", "method": {"name": "r²SCAN", "program": "dft", "known_error": "In our tests on 21 metals, its reflectance near 633 nm missed the measured one by 4 percentage points in the median, but by 19 to 28 in copper, TiN and AuAl₂, and in an earlier test by 38 in VN."}, "notes": ["The spectrum is that of independent particles, without local fields or spin–orbit coupling. The free electrons' damping isn't calculated, but taken as 0.1 eV. The transitions between bands are smeared by 0.1 eV, and their lifetimes, which would smooth peaks and dips, are left out.", "A reflectance is a flat surface's at normal incidence, and the colour is that of its mirror reflection in daylight. They and ε are means over polarisations. The film is free-standing and has that mean ε, and the sunlight is AM1.5G. The sphere is far smaller than the wavelength, and a value for a range is a mean over photon energy. The dip is the lowest clear local minimum from 390 to 750 nm, and its place is only rough.", "The lowest plasmon is taken as the first energy at which ε₁ rises through zero with an ε₂ under 2, or under 5 if that zero is sharp. The strongest peak of energy loss can lie far higher.", "The remaining notes are on the crystal's structure and ground state.", "Nearly all the compounds of Fr from which the hull is built are copies of like elements' compounds, so a missing competing phase is likelier than usual."], "caution": "Some of these results are doubtful; see the notes after them.", "structure": {"cell": {"a": 6.533, "c": 5.125}, "sites": [["Fr", "2c", "1/3", "2/3", 0.25], ["Ir", "2a", 0, 0, 0], ["O", "6h", 0.8673, 0.7346, 0.25]], "relaxed_in": "r²SCAN", "starting_structure": "a guess, made by putting other elements into another crystal's structure, with its cell estimated from like compounds, by learned potentials and a fit to DFT's volumes"}, "values": {"unscreened_plasma_energy_of_free_electrons_eV": 2.64, "least_unscreened_plasma_energy_over_polarisations_eV": 0.41, "polarisation_of_plasmon_and_onset": "along c", "lowest_plasmon_eV": 1.99, "interband_onset_eV": 4.05, "width_of_clear_window_above_plasmon_eV": 2.06, "reflectance_percent": {"450 nm": 22, "550 nm": 14, "633 nm": 26, "650 nm": 31}, "permittivity_at_633_nm": {"ε1": 3.8, "ε2": 0.26}, "dip_in_reflectance": {"wavelength_nm": 390, "reflectance_percent": 5}, "interband_ε2": {"0.5 eV": 0.0, "0.75 eV": 0.01, "1 eV": 0.08, "1.25 eV": 0.17, "1.5 eV": 0.16, "2 eV": 0.18, "3 eV": 1.7, "5 eV": 1.3}, "colour_CIELAB": {"L*": 47, "a*": 10, "b*": -10, "C*": 15}, "sunlight_absorbed_by_an_opaque_piece_percent": 70, "daylight_through_a_10_nm_film_percent": 87, "width_of_hyperbolic_range_eV": 1.64, "absorption_of_a_small_sphere_in_water_um2_per_um3": {"400 to 700 nm": 8.9, "700 to 1350 nm": 16}, "mean_interband_ε2_from_800_to_2500_nm": 0.09}, "ground_state": {"method": "r²SCAN", "program": "dft", "energy_above_hull_meV_per_atom": 0, "magnetic_order": "none"}, "notes_on_the_results": {"notes": ["The free electrons' plasma energy is 2.64 eV (0.4 across c and 4.5 along c). The plasmon is given for light polarised along c, where the crystal conducts best. With the transitions between bands, the lowest plasmon lies at 1.99 eV, where that polarisation's ε₁ rises through zero and ε₂, with the free electrons' part, is 0.28. By axis, the lowest plasmons are: 0.27 eV across c and 1.99 eV along c.", "Up to 8 eV, the mean ε₂ of the transitions between bands has local peaks of 4.7 at 2.8 eV, 5.9 at 5.2 eV, 11 at 6.2 eV and 4.3 at 7.4 eV. For light polarised along c, the ε₂ of the transitions between bands first reaches 1 at 4.05 eV. It stays under 1 from the plasmon up to 4.05 eV, which is a clear window of 2.06 eV.", "At 633 nm, by axis, ε is 5.9 + 0.24i across c and −0.21 + 0.29i along c. Depending on the polarisation, it reflects 17% across c and 42% along c, a contrast of 25 points.", "Between 0.5 and 5 eV, a small sphere of it in water absorbs with its most prominent peak at 1.56 eV, where its cross-section for each volume is 96 μm² per μm³ and ε is −3.5 + 0.58i for the polarisation that absorbs most. The sphere's plasmon needs ε₁ near −3.5 and a small ε₂.", "From 0.3 eV, the lowest energy that is looked at, to 1.94 eV the crystal is hyperbolic: ε₁ is negative for one polarisation and positive for another, and in both larger in size than ε₂. The loss matters least at 1.06 eV, where ε is 4.9 + 0.16i across c and −13 + 1.8i along c. Its upper end is set by the negative ε₁, and just beyond it ε is −0.26 + 0.30i along c.", "Its free electrons move almost only along one direction. Such a metal often opens a gap by a Peierls distortion, which needs a larger cell or less symmetry than the relaxation allows."]}, "run_times": {"this_property": ["r²SCAN single point with independent-particle optics (10 atoms, 441 k-points, 66 empty bands, k·p interpolation between the k-points): 64 min on 4 vCPUs (Intel Xeon)."]}}